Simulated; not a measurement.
{"material": "amorphous Ti₄₇Zn₃₄Nb₁₉ oxide", "family": "optical oxide films and glasses", "design": {"base": "Ti", "second": "Zn", "second_percent": 34, "third": "Nb", "third_percent": 19, "fourth": null, "fourth_percent": 0}, "nominal_atomic_percent": {"Nb": 6.9, "O": 63.7, "Ti": 17.06, "Zn": 12.34}, "method": "One cell of this glass, which learned potentials quenched from the melt and DFT then relaxed. One cell's values scatter about the glass's. Springs kept the hot anions from pairing. So fast a quench leaves more disorder than a real glass has, and the composition may really crystallise or unmix. VASP then calculated the cells in r²SCAN+rVV10 at one k-point, without spin. A learned potential proposes how the ions follow a strain or a field, and directions in which it slides are pinned. That can leave one cell's modulus a fifth too high. The moduli are Voigt's averages, an upper bound. Neighbours are counted within 1.32 times the cation's usual distance to its three nearest anions, and their means are over the cations. The mean bond length averages each kind of bond's median. The formation energy is from the elements' crystals and molecules, with no correction. The electrons' responses are plain r²SCAN's. The spectrum is of independent electrons on a finer mesh, with the empty bands raised by HSE06's shift. Tauc's line is fitted where α is 30,000 to 200,000 per cm, and no gap is given where it ends well below the cells' lowest transitions. The index is at 633 nm, from ε∞ in a finite field, with that spectrum's dispersion.", "check_against_measurements": {"summary": "Against measurements on dense films and bulk glasses of oxides and oxynitrides, this method's mean error, and its root-mean-square error in a change, were: density 1% low and 5% (45 cases); Young's modulus 18% low and 21% (29 cases); index 1% high and 3% (34 cases); dielectric constant κ 3% low and 37% (76 cases); Tauc gap 13% low and 23% (31 cases, and 1 with no value). Over amorphous materials of all sorts, they were 1% high and 2% for 50 bond lengths, and 1% high and 13% for 53 coordination numbers. No formation energy or thermal conductivity was compared.", "properties": {"density": {"bar": "met", "least_change_taken_as_resolved": "12%"}, "Young's modulus": {"bar": "missed, with an error in a change of 21% (23% among films), against a bar of 11% and 64% for predicting no change", "least_change_taken_as_resolved": "26%"}, "refractive index": {"bar": "missed, with an error in a change of 4.1% among films, against a bar of 3.5% and 19% for predicting no change", "least_change_taken_as_resolved": "7%"}, "dielectric constant κ": {"bar": "missed, with an error in a change of 37% (45% among films), against a bar of 15% and 90% for predicting no change", "least_change_taken_as_resolved": "57%"}, "Tauc gap": {"bar": "missed, with an error in a change of 23%, against a bar of 9% and 39% for predicting no change", "least_change_taken_as_resolved": "26%"}, "mean bond length": {"bar": "missed, with an error in a change of 2.7% among films, against a bar of 2% and 22% for predicting no change", "least_change_taken_as_resolved": "4%"}, "mean coordination number": {"bar": "missed, with an error in a change of 13% (15% among films), against a bar of 10% and 69% for predicting no change", "least_change_taken_as_resolved": "17%"}}}, "atoms_in_the_cell": {"Nb": 6, "O": 61, "Ti": 17, "Zn": 12}, "density_g_per_cm3": 4.507, "youngs_modulus_gpa": 108.288, "mean_coordination": 5.143, "mean_bond_length_angstrom": 1.961, "formation_energy_ev_per_atom": -2.78, "static_dielectric_constant": 25.1, "refractive_index": 2.246, "tauc_gap_ev": 4.056, "bulk_modulus_gpa": 109.994, "shear_modulus_gpa": 40.53, "electronic_dielectric_constant": 4.787, "hse06_gap_between_levels_at_gamma_ev": 4.11, "failures": [], "structure_from_the_learned_potential": {"cubic_cell_side_angstrom": 10.483, "positions_angstrom": {"Nb": [[8.847, 3.566, 2.613], [5.987, 6.625, 7.425], [4.745, 0.916, 1.134], [10.312, 6.502, 4.65], [0.721, 8.961, 2.239], [3.313, 1.517, 5.824]], "O": [[9.714, 6.028, 9.409], [6.981, 0.835, 8.567], [3.256, 8.114, 8.768], [4.433, 10.377, 9.786], [3.919, 7.418, 3.537], [8.911, 7.709, 5.002], [6.762, 0.192, 0.724], [5.538, 1.924, 2.526], [2.654, 3.431, 6.083], [1.683, 1.002, 5.109], [5.273, 2.211, 5.493], [9.658, 10.19, 5.174], [7.151, 3.741, 3.722], [4.722, 5.783, 8.574], [4.019, 10.285, 4.726], [8.328, 3.237, 9.342], [9.022, 0.194, 10.219], [0.906, 7.58, 6.083], [8.967, 5.022, 1.205], [3.062, 1.545, 1.133], [1.781, 6.281, 8.042], [1.449, 5.312, 4.913], [0.749, 3.924, 8.114], [6.593, 5.882, 5.758], [0.297, 7.05, 2.883], [4.23, 7.109, 6.25], [9.878, 0.922, 7.68], [7.12, 8.189, 0.121], [0.43, 0.336, 2.187], [0.237, 3.255, 2.596], [1.654, 9.11, 3.933], [8.27, 9.397, 2.793], [2.453, 9.503, 6.892], [1.436, 10.311, 9.508], [7.778, 2.764, 6.48], [5.486, 3.208, 7.97], [7.301, 0.281, 5.722], [3.4, 2.56, 3.927], [6.48, 6.508, 2.812], [4.674, 4.837, 4.209], [2.576, 4.751, 2.465], [6.211, 8.451, 7.691], [9.246, 5.053, 4.114], [0.849, 2.696, 10.312], [4.251, 6.807, 0.539], [3.403, 4.217, 9.949], [4.675, 0.472, 7.128], [1.663, 6.096, 0.357], [8.951, 1.92, 3.942], [8.21, 2.425, 1.329], [10.368, 2.774, 5.769], [5.709, 2.39, 10.426], [9.908, 8.447, 0.821], [7.405, 5.853, 8.327], [2.346, 8.691, 1.543], [4.634, 9.807, 2.099], [9.955, 8.461, 8.154], [2.646, 1.523, 7.815], [9.827, 5.528, 6.541], [6.323, 8.426, 4.743], [6.459, 4.996, 0.077]], "Ti": [[0.865, 4.075, 6.354], [2.926, 4.301, 4.184], [3.12, 6.408, 9.696], [3.105, 10.292, 8.508], [2.682, 7.628, 7.006], [8.197, 4.96, 9.861], [5.163, 4.031, 9.551], [5.599, 6.713, 4.245], [5.467, 3.063, 3.891], [8.05, 9.278, 4.601], [3.503, 9.187, 3.398], [7.452, 1.639, 10.26], [6.297, 1.806, 7.129], [8.952, 1.417, 5.669], [8.183, 9.365, 0.962], [10.172, 10.094, 8.866], [10.445, 6.675, 7.861]], "Zn": [[6.142, 9.532, 9.29], [2.283, 3.04, 8.924], [5.507, 9.611, 6.017], [2.958, 6.569, 1.988], [10.053, 2.567, 8.759], [0.54, 1.66, 3.688], [7.953, 4.485, 5.559], [10.283, 6.473, 0.821], [1.481, 3.992, 1.105], [0.908, 9.642, 5.691], [6.113, 6.76, 0.977], [1.275, 1.043, 0.621]]}}, "structure_relaxed_by_dft": {"cubic_cell_side_angstrom": 10.489, "positions_angstrom": {"Nb": [[8.858, 3.595, 2.635], [5.986, 6.622, 7.425], [4.75, 0.915, 1.142], [10.324, 6.523, 4.651], [0.718, 8.975, 2.219], [3.31, 1.501, 5.832]], "O": [[9.699, 6.037, 9.415], [6.968, 0.835, 8.589], [3.283, 8.129, 8.758], [4.434, 10.384, 9.807], [3.923, 7.422, 3.548], [8.909, 7.722, 5.012], [6.769, 0.192, 0.753], [5.539, 1.901, 2.56], [2.654, 3.434, 6.08], [1.684, 1.009, 5.098], [5.258, 2.215, 5.515], [9.658, 10.207, 5.188], [7.161, 3.738, 3.736], [4.721, 5.777, 8.582], [4.02, 10.294, 4.743], [8.331, 3.235, 9.35], [9.024, 0.203, 10.235], [0.914, 7.58, 6.058], [8.965, 5.02, 1.205], [3.063, 1.546, 1.154], [1.789, 6.303, 8.048], [1.443, 5.308, 4.895], [0.749, 3.96, 8.118], [6.594, 5.891, 5.757], [0.278, 7.071, 2.881], [4.238, 7.125, 6.257], [9.878, 0.931, 7.702], [7.126, 8.198, 0.111], [0.426, 0.343, 2.174], [0.242, 3.273, 2.602], [1.656, 9.126, 3.92], [8.311, 9.385, 2.797], [2.435, 9.515, 6.894], [1.439, 10.326, 9.508], [7.783, 2.761, 6.487], [5.487, 3.189, 7.986], [7.302, 0.283, 5.739], [3.397, 2.56, 3.925], [6.494, 6.501, 2.796], [4.685, 4.834, 4.215], [2.607, 4.772, 2.454], [6.231, 8.445, 7.688], [9.256, 5.056, 4.115], [0.848, 2.711, 10.314], [4.251, 6.798, 0.537], [3.391, 4.214, 9.95], [4.672, 0.446, 7.152], [1.658, 6.09, 0.346], [8.965, 1.927, 3.939], [8.201, 2.444, 1.337], [10.384, 2.768, 5.78], [5.709, 2.385, 10.454], [9.922, 8.457, 0.797], [7.4, 5.827, 8.324], [2.341, 8.668, 1.518], [4.625, 9.8, 2.103], [9.986, 8.468, 8.148], [2.644, 1.522, 7.803], [9.837, 5.54, 6.538], [6.318, 8.44, 4.718], [6.453, 4.994, 0.078]], "Ti": [[0.88, 4.082, 6.353], [2.928, 4.301, 4.172], [3.123, 6.394, 9.701], [3.121, 10.287, 8.516], [2.691, 7.648, 7.013], [8.185, 4.957, 9.866], [5.159, 4.012, 9.56], [5.61, 6.713, 4.232], [5.472, 3.059, 3.909], [8.051, 9.286, 4.606], [3.505, 9.195, 3.412], [7.478, 1.642, 10.302], [6.311, 1.783, 7.142], [8.962, 1.43, 5.672], [8.186, 9.369, 0.968], [10.178, 10.101, 8.878], [10.451, 6.671, 7.881]], "Zn": [[6.144, 9.545, 9.284], [2.274, 3.032, 8.917], [5.522, 9.605, 6.03], [2.946, 6.61, 1.99], [10.059, 2.59, 8.76], [0.537, 1.664, 3.681], [7.967, 4.498, 5.579], [10.281, 6.469, 0.821], [1.517, 3.998, 1.097], [0.902, 9.642, 5.682], [6.116, 6.765, 0.961], [1.276, 1.053, 0.612]]}}, "run_times": ["melt and quench on the learned potential PET-MAD-S 1.6, 6 runs (96 to 100 atoms): 3,799 to 6,730 s each on 4 vCPUs (AMD EPYC, Intel Xeon).", "r²SCAN+rVV10 relaxation in VASP, 6 runs (96 to 100 atoms): 653 to 6,330 s each on 16 vCPUs (AMD EPYC, Intel Xeon).", "r²SCAN response to a field in VASP, 4 runs (96 to 100 atoms): 1,853 to 3,252 s each on 16 vCPUs (AMD EPYC, Intel Xeon).", "r²SCAN+rVV10 force constants in VASP, 4 runs (96 to 100 atoms): 1,190 to 1,675 s each on 16 vCPUs (AMD EPYC, Intel Xeon).", "r²SCAN+rVV10 elastic constants in VASP, 6 runs (96 to 100 atoms): 1,774 to 3,761 s each on 16 vCPUs (AMD EPYC, Intel Xeon).", "HSE06 levels in VASP, 4 runs (96 to 100 atoms): 187 to 382 s each on 16 vCPUs (AMD EPYC, Intel Xeon).", "r²SCAN optical spectrum in VASP, 4 runs (96 to 100 atoms): 578 to 709 s each on 16 vCPUs (Intel Xeon)."]}